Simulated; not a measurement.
{"formula": "Eu(BH4)2", "space_group": "Pbcn", "property": "lattice thermal conductivity", "of": {"temperature_K": 300}, "method": {"name": "the phonons' Boltzmann equation by relaxation times, with three-phonon and isotope scattering but none by spins, and wave-like tunnelling between branches, on forces from r²SCAN", "program": "The DFT code and phono3py 4.13, with our own scripts for the force constants", "known_error": "In our tests near 300 K, some in PBEsol, crystals that were too anharmonic for this method or had imaginary modes came out at 0.3 to 4 times the measured value."}, "notes": ["The crystal is taken as perfectly ordered, and any mixing of its elements on one kind of site, as in a solid solution, would usually lower the conductivity, and greatly if their masses differ widely.", "The forces are those of the ferromagnetic state that was calculated, at 0 K. Heat that the spins carry is left out, and so is their scattering of phonons. That scattering would lower the lattice's part, above all where the spins are disordered. In our test at 300 K, MnF₂, MnO and MnTe, and NiO and Fe₂O₃ with a U, came out at 0.7 to 1.4 times their measured conductivities, but Cr₂O₃ at 3.4 times.", "Hydrogen's zero-point motion is large, and its effect on the force constants is left out.", "Wavevectors q are in the reciprocal axes of the conventional cell.", "The remaining notes are on the crystal's structure and ground state.", "r²SCAN can make the volume of a compound of divalent Eu 5% too small.", "r²SCAN puts europium's filled 4f states too high, so the real gap may be much wider than r²SCAN's.", "r²SCAN can choose the wrong magnetic order, or give one to a crystal that really has none."], "caution": "Some of these results are doubtful; see the notes after them.", "values": {"conductivity_W_per_m_K": null}, "structure": {"cell": {"a": 6.654, "b": 8.569, "c": 7.368}, "sites": [["Eu", "4c", 0, 0.1362, 0.25], ["B", "8d", 0.2546, 0.4009, 0.0938], ["H", "8d", 0.1662, 0.319, 0.985], ["H", "8d", 0.2843, -0.0372, 0.5622], ["H", "8d", 0.2094, 0.3734, 0.2509], ["H", "8d", 0.0637, 0.1228, 0.5838]], "relaxed_in": "r²SCAN", "starting_structure": "a calculated one from the Materials Project"}, "ground_state": {"method": "r²SCAN", "program": "dft", "energy_above_hull_meV_per_atom": 6, "magnetic_order": "ferromagnetic"}, "notes_on_the_results": {"notes": ["The conductivity isn't settled, since the fitted force constants give imaginary phonons, among them one of 8i cm⁻¹ at q = (0, 2/5, 0) (in the Brillouin zone of Pbcn), with 88% of its kinetic energy on Eu, which may be the fit's error or a real instability.", "With the imaginary modes simply left out, phono3py gives 0.70 W/(m K) at 300 K, as a mean over directions, with principal values from 0.59 to 0.86. That is by relaxation times and tunnelling, and without four-phonon scattering. It may be far off, and counts as no value. In our test in DFT, five real crystals with modes of up to 110i cm⁻¹ came out at 0.3 to 1.9 times their measured conductivities.", "Its harmonic spectrum, by frozen waves, leaves it unsettled whether any mode is imaginary. The lowest came out at 11i cm⁻¹ at q = (0, 1/3, 0).", "The remaining notes are on the crystal's structure and ground state.", "The crystal lies 6 meV per atom above another structure of this formula, one built by analogy with a form of CaB₂H₈, in space group C2/c."]}, "run_times": {"this_property": ["Drawing of randomly displaced supercells: 4 s on 4 vCPUs (Intel Xeon).", "r²SCAN single point, 40 runs (spin-polarised): from 24 s (132 atoms, 6 k-points) to 2.0 min (220 atoms, 12 k-points) on 16 vCPUs (AMD EPYC), summing to 31 min.", "PBEsol+U single point (44 atoms, 24 k-points, spin-polarised): 13 s on 4 vCPUs (AMD EPYC).", "PBEsol+U single point (44 atoms, 96 k-points, spin-polarised): 14 s on 16 vCPUs (AMD EPYC).", "PBEsol+U relaxation (44 atoms, 24 k-points, spin-polarised, 10 steps): 22 s on 16 vCPUs (AMD EPYC).", "PBEsol+U single point with band energies, 2 runs (44 atoms, 96 k-points, spin-polarised): 18 s (bands at 15 k-points) and 33 s (bands at 72 k-points) on 16 vCPUs (AMD EPYC).", "PBEsol+U DFPT permittivity and Born charges with their ground state (44 atoms, 36 k-points, further k-points of its own for the field's response, spin-polarised): 28 s on 16 vCPUs (AMD EPYC).", "phono3py, harmonic phonons, after a fit of force constants to given forces (44 atoms, 125 q-points): 3.5 min on 16 vCPUs (AMD EPYC).", "phono3py, phonon Boltzmann transport by relaxation times with three-phonon scattering, after a fit of force constants to given forces (44 atoms, 125 q-points): 7.8 min on 16 vCPUs (AMD EPYC).", "Together these used 12 vCPU-hours."]}}